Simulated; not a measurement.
{"formula": "Ag5NiCl12", "space_group": "C2/m", "property": "relaxed structure and formation energy", "method": {"name": "r²SCAN+U+rVV10 (U = 2.4 eV on Ni)", "program": "dft", "known_error": "On oxides and halides with a U in our tests, it missed measured formation enthalpies by 0.03 eV per atom and volumes by 2% on average. Its competing phases and elements may have used any of our builds. Put on one zero, their energies agreed within 0.13 meV per atom in nine of ten, but about one magnetic run in fifty ended in another state."}, "notes": ["A learned potential took the relaxation's first steps, and DFT finished it. No distortion of lower symmetry was looked for, except any that an order of spins or orbitals brings, so the crystal may be unstable against one.", "The hull is built from a list of measured and predicted phases of these elements, in the same method. Most of those were relaxed by a learned potential and then loosely by DFT, which in a few left the potential's cell as it was.", "The energies of the metals with a U, and of O₂, F₂ and Cl₂, each have a shift that is fitted to measured formation enthalpies.", "A label such as Ag1 counts that element's sites, in the structure's order.", "The formation energy is relative to fcc Ag, Ni's fitted energy and Cl₂'s fitted energy.", "Our list of phases has no other structure of this formula, so none was compared.", "r²SCAN+U+rVV10 can choose the wrong magnetic order, or give one to a crystal that really has none."], "caution": "Some of these results are doubtful; see the notes after them.", "values": {"formation_energy_eV_per_atom": -0.543, "energy_above_hull_meV_per_atom": 39, "band_gap_eV": 0.07, "density_g_per_cm3": 4.16, "volume_Å3_per_atom": 22.71, "magnetic_order": "ferrimagnetic", "kind_of_order_is_decided_in_this_method": true, "net_moment_μB_per_formula_unit": 1.0, "dimensions_of_bonding": 2, "is_polar": false, "nearest_neighbours_Å": {"Ni–Cl": 2.37, "Ag–Cl": 2.41}, "neighbours": {"Ag1": "6 Cl (2 at 2.41 and 4 at 2.71 Å, the nearest two 180° apart) [AgCl₆ octahedron, uneven bonds]", "Ag2 and Ag3": "6 Cl at 2.42 to 2.76 Å [AgCl₆ octahedron, uneven bonds, angles 77 to 96°]", "Ni": "6 Cl (2 at 2.37 and 4 at 2.45 Å) [NiCl₆ octahedron]", "Cl1": "1 Ni at 2.37 Å and 2 Ag at 2.66 Å", "Cl2 and Cl3": "3 Ag at 2.41 to 2.71 Å", "Cl4": "2 Ag at 2.44 and 2.76 Å and 1 Ni at 2.45 Å"}, "shortest_distances_of_other_pairs_Å": {"Ag–Ni": 3.64, "Ag–Ag": 3.67}, "lowest_mixture_of_other_formulas": [{"formula": "Ag3Cl5", "space_group": "C2/m", "share_of_atoms": 0.741, "formation_energy_eV_per_atom": -0.551, "structure_is_by_analogy": true}, {"formula": "NiCl2", "space_group": "R-3m", "share_of_atoms": 0.167, "formation_energy_eV_per_atom": -1.039, "structure_is_from": "the Materials Project"}, {"formula": "Cl2", "share_of_atoms": 0.093}], "energy_above_that_mixture_meV_per_atom": 39}, "structure": {"cell": {"a": 6.272, "b": 11.504, "c": 11.571, "beta": 101.67}, "sites": [["Ag", "2a", 0, 0, 0], ["Ag", "4g", 0, 0.3331, 0], ["Ag", "4h", 0, 0.1598, 0.5], ["Ni", "2d", 0, 0.5, 0.5], ["Cl", "4i", 0.2485, 0, 0.6278], ["Cl", "4i", 0.3548, 0, 0.1283], ["Cl", "8j", 0.1447, 0.1673, 0.8706], ["Cl", "8j", 0.2175, 0.348, 0.6169]], "relaxed_in": "r²SCAN+U+rVV10 (U = 2.4 eV on Ni)", "before_relaxation": {"source": "a calculated one from the Alexandria database", "space_group": "C2/m", "cell": {"a": 6.483, "b": 11.919, "c": 12.641, "beta": 99.56}, "sites": [["Ag", "2a", 0, 0, 0], ["Ag", "4g", 0, 0.3333, 0], ["Ag", "4h", 0, 0.168, 0.5], ["Ni", "2d", 0, 0.5, 0.5], ["Cl", "4i", 0.2702, 0, 0.6135], ["Cl", "4i", 0.3412, 0, 0.1147], ["Cl", "8j", 0.158, 0.1667, 0.8839], ["Cl", "8j", 0.1884, 0.3638, 0.6004]]}}, "notes_on_the_results": {"notes": ["Through their 6 Cl, Ag1 and Ag2 each share edges with 6 Ag. Through its 6 Cl, Ag3 shares edges with 3 Ag and 3 Ni. Through its 6 Cl, Ni shares edges with 6 Ag.", "The strongest bonds, judged by their lengths, form layers, and the shortest contact between those is Cl–Cl at 3.36 Å.", "Occupations of the d shells' natural orbitals, out of 1 for each spin, with U = 2.4 eV on Ni: Ni, majority 1.00 × 5 and minority 1.00 × 2, 0.99, 0.19, 0.16.", "The electrons with a U may settle in several states, and this is the lowest that a search found in this cell.", "Whether the band gap is direct is left open, since the calculated cell is nearly 3 copies of a smaller one, whose bands it folds together.", "The crystal has moments on Ag, which has no U, and in our tests on such compounds so narrow a gap in r²SCAN+U+rVV10 was typically a seventh of HSE06's."]}, "run_times": {"relaxation_and_ground_state": ["The learned potential PET-OMat, first guess at the structure, which DFT may not use (18 atoms): 9 s on 4 vCPUs (AMD EPYC).", "r²SCAN+U+rVV10 single point, 53 runs: from 7 s (18 atoms, 48 k-points, spin-polarised, light settings) to 90 s (36 atoms, 20 k-points, spin-polarised, light settings) on 16 vCPUs, summing to 24 min.", "r²SCAN+U+rVV10 single point, 2 runs (18 atoms, 12 k-points, spin-polarised, light settings): 13 to 15 s each on 4 vCPUs (Intel Xeon).", "r²SCAN+U+rVV10 search for the lowest filling of the orbitals, 2 runs (18 atoms, 9 k-points, spin-polarised, light settings): 28 s to 3.0 min each on 4 vCPUs (Intel Xeon).", "r²SCAN+U+rVV10 relaxation, 6 runs (spin-polarised): from 34 s (18 atoms, 108 k-points, 2 steps) to 12 min (36 atoms, 128 k-points, 8 steps) on 16 vCPUs (Intel Xeon), summing to 19 min.", "r²SCAN+U+rVV10 single point with band energies, 3 runs (18 atoms, 256 k-points, spin-polarised): from 60 s (bands at 121 k-points) to 1.8 min (bands at 30 k-points) on 16 vCPUs (Intel Xeon), summing to 4.0 min.", "Together these used 13 vCPU-hours."]}}